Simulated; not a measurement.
{"formula": "Sc2PdSi", "space_group": "Amm2", "property": "electric field gradients and quadrupole couplings", "method": {"name": "r²SCAN", "program": "our DFT code", "known_error": "In our tests on 74 crystals, 83 quadrupole couplings of various elements lay typically 10% from the measured ones, and within 25% four times in five, though small ones can be far off."}, "notes": ["The gradients are for atoms at rest. Vzz is the tensor's principal value of largest size. A coupling is the size of eQVzz/h, for the isotope's tabulated quadrupole moment Q (Stone, IAEA, INDC(NDS)-0833, 2021). A site's number counts its element's sites in the structure's order.", "The gradient at Pd is what is left of large parts that cancel. In our repeats of gradients over 0.3 × 10²¹ V/m² that passed our other checks, our DFT code's and VASP's sizes differed by over a quarter at 3 of 36 sites of Pd and 12 of 55 of Pt."], "caution": "Some of these results are doubtful; see the notes after them.", "values": {"sites": {"Sc1": {"Vzz_1e21_V_per_m2": 0.73, "asymmetry": 0.02, "Vzz_axis": "along a", "isotope": "45Sc", "quadrupole_coupling_size_MHz": 3.89, "highest_NQR_line_MHz": 0.834}, "Sc2": {"Vzz_1e21_V_per_m2": 1.21, "asymmetry": 0.7, "Vzz_axis": "along b", "isotope": "45Sc", "quadrupole_coupling_size_MHz": 6.42, "highest_NQR_line_MHz": 1.3}, "Pd": {"Vzz_1e21_V_per_m2": 10.4, "asymmetry": 0.08, "isotope": "105Pd", "quadrupole_coupling_size_MHz": 166, "highest_NQR_line_MHz": 49.7}, "Si": {"Vzz_1e21_V_per_m2": 2.56, "asymmetry": 0.08}}}, "structure": {"cell": {"a": 4.165, "b": 3.513, "c": 10.189}, "sites": [["Sc", "2a", 0, 0, 0], ["Sc", "2b", 0.5, 0, 0.288], ["Pd", "2a", 0, 0, 0.7201], ["Si", "2b", 0.5, 0, 0.5646]], "relaxed_in": "r²SCAN", "starting_structure": "a guess, made by putting other elements into a known structure and scaling its cell"}, "ground_state": {"method": "r²SCAN", "program": "our DFT code", "energy_above_hull_meV_per_atom": 42, "magnetic_order": "none"}, "notes_on_the_results": {"notes": ["At Pd and Si, a coarser mesh of k-points may change the gradient by up to a quarter, or by 0.04 × 10²¹ V/m² where it is small."]}, "run_times": {"this_property": ["Our DFT code, r²SCAN single point with electric field gradients, 2 runs (4 atoms): 11 s (5,400 k-points) and 36 s (13,068 k-points) on 16 vCPUs (AMD EPYC)."]}}